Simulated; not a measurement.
{"formula": "Ba2PuAmO6", "space_group": "Fm-3m", "property": "effective masses", "method": {"name": "r²SCAN without spin–orbit coupling or phonons, as the bare bands' conductivity masses, averaged over each edge's carriers at 300 K", "program": "The DFT code and BoltzTraP2 26.3.1"}, "notes": ["The distance to the next band is the least at one k-point, among the states within 0.1 eV of the edge.", "The masses are averaged over magnetic domains.", "The moments are held in their order, which a real crystal may have lost at 300 K. Another order, even of nearly the same energy, can halve or double a heavy mass.", "Values are capped at 50 mₑ. A heavier mass is only rough, and the interpolation's noise can make it far too light.", "In reality an actinide's 5f bands are much changed by spin–orbit coupling and by correlation, which are left out, so the figures for any edge that is made of them are only a rough guide.", "The remaining notes are on the crystal's structure and ground state.", "Nearly all the compounds of Am from which the hull is built are copies of like elements' compounds, so a missing competing phase is likelier than usual.", "A partly filled 5f shell has several states in r²SCAN, and a calculation can end in one that is up to 0.1 eV per atom above the lowest, with another gap and another ranking of the magnetic orders. In our tests against measurement, r²SCAN bound trivalent americium too weakly, by about 0.8 eV for each Am atom, and tetravalent by 0.4. So it can make americium divalent where it really isn't.", "The ground state's moments on plutonium and americium are the spins alone, without the orbital moments that spin–orbit coupling brings. The real moments on plutonium and americium, and their order, may be quite different, or they may vanish.", "The ground state's two gaps alone don't show whether spin–orbit coupling has inverted the bands.", "With spin–orbit coupling a gap in r²SCAN is usually too narrow, unless the bands are inverted, so it needn't be nearer the real one than the gap without.", "r²SCAN can choose the wrong magnetic order, or give one to a crystal that really has none."], "caution": "Some of these results are doubtful; see the notes after them.", "values": {"electron_mass_mₑ": 3.2, "electron_density_of_states_mass_mₑ": 12, "effective_density_of_conduction_states_at_300_K_per_cm3": 1e+21, "distance_to_the_next_conduction_band_of_its_spin_eV": 0.0, "hole_mass_mₑ": "over 50", "hole_density_of_states_mass_mₑ": 36, "effective_density_of_valence_states_at_300_K_per_cm3": 5.4e+21, "distance_to_the_next_valence_band_of_its_spin_eV": 0.24}, "structure": {"cell": {"a": 8.787}, "sites": [["Ba", "8c", 0.25, 0.25, 0.25], ["Pu", "4a", 0, 0, 0], ["Am", "4b", 0.5, 0.5, 0.5], ["O", "24e", 0.2495, 0, 0]], "relaxed_in": "r²SCAN", "starting_structure": "a guess, made by putting other elements into another crystal's structure, with its cell estimated from like compounds, by learned potentials and a fit to DFT's volumes"}, "ground_state": {"method": "r²SCAN", "program": "dft", "energy_above_hull_meV_per_atom": 42, "magnetic_order": "antiferromagnetic"}, "notes_on_the_results": {"notes": ["Spin–orbit coupling, which is left out, takes much of r²SCAN's gap, so the real masses may be far from these, and even several times lighter.", "Holes: 4200 mₑ in all directions. Their density-of-states mass, with all bands and valleys, is 36.0 mₑ. At the edge's own wavevector, the next band of its spin lies 0.33 eV lower. Among the states within 0.1 eV of the edge, that vertical distance falls to about 0.24 eV.", "The gap of these bands, 0.32 eV, is well under HSE06's, 2.53, so their edges may be other states than the real ones, or have other shapes.", "The magnetic cell is twice as large as the crystal's primitive cell. That folds the bands, so the next band can be the same one, brought from another wavevector.", "The remaining notes are on the crystal's structure and ground state.", "In its magnetic order, a distortion strains the crystal by up to 0.8% and shifts atoms by up to 0.05 Å, which is averaged out in the structure that is given.", "r²SCAN puts the filled 5f levels of plutonium and americium too high and the empty ones too low, so the real gap may be much wider than r²SCAN's, as it was by 1.5 to 2 eV in our tests of three dioxides."], "on_the_method": {"known_error": "We have no test on magnets or on bands as narrow as its electrons' and holes', whose masses depend strongly on the functional, and whose real carriers often hop as small polarons."}}, "run_times": {"this_property": ["r²SCAN single point with band energies, 7 runs (20 atoms, 108 k-points, spin-polarised): from 23 s (bands at 1 k-point) to 2.4 min (bands at 320 k-points) on 16 vCPUs, summing to 7.7 min.", "BoltzTraP2, band interpolation and Boltzmann transport (20 atoms, 12 bands, 456 irreducible k-points): 14 s on 4 vCPUs (AMD EPYC).", "Together these used 2.1 vCPU-hours."]}}